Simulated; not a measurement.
{"formula": "Y6C3Se2", "space_group": "C2/m", "property": "Bader charges", "method": {"name": "r²SCAN, with Bader's analysis of the density", "program": "our DFT code", "known_error": "In our tests on over 100 crystals, our DFT code's and VASP's mean charges of an element differed by 0.01 e in the median, and by about 0.3 e at most, in perchlorates, where our DFT code's match a calculation with all the electrons."}, "notes": ["A Bader charge is not an oxidation state: in a salt it's usually smaller, and in an alloy it also counts how the atoms share the space.", "Our own script averages the atoms' charges, and gives any maximum of the density on a bond between two like atoms of a non-metal or metalloid to those atoms.", "Electrons between the atoms, as in an electride, count as an atom's unless the density has a maximum there."], "caution": "The crystal's structure or ground state is in some doubt; see the notes after the results.", "structure": {"cell": {"a": 6.428, "b": 11.135, "c": 6.935, "beta": 108.11}, "sites": [["Y", "4i", 0.2636, 0, 0.8031], ["Y", "8j", 0.2319, 0.1686, 0.2011], ["C", "2a", 0, 0, 0], ["C", "4g", 0, 0.3312, 0], ["Se", "4h", 0, 0.1659, 0.5]], "relaxed_in": "r²SCAN", "starting_structure": "a calculated one from the Alexandria database"}, "values": {"mean_charges_e": {"Y": 1.7, "C": -2.38, "Se": -1.53}, "mean_basin_volumes_Å3": {"Y": 17.3, "C": 22.3, "Se": 32.5}}, "ground_state": {"method": "r²SCAN", "program": "our DFT code", "energy_above_hull_meV_per_atom": 0, "magnetic_order": "ferromagnetic", "kind_of_order_is_decided_in_this_method": false}, "notes_on_the_results": {"notes": ["The remaining notes are on the crystal's structure and ground state.", "The magnetic order is undecided, since a rougher run with opposed spins, which are slight within the atomic spheres, ended near or below parallel spins and wasn't followed up. DFT often gives a metal weak moments that the real one lacks, so this one's may not be real."]}, "run_times": {"this_property": ["Our DFT code, r²SCAN single point with Bader charges (11 atoms, 448 k-points, spin-polarised): 62 s on 16 vCPUs (AMD EPYC)."]}}